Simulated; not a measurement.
{"formula": "YCoIn4Ga", "space_group": "P4/mmm", "property": "optical response and colour of a metal", "method": {"name": "r²SCAN", "program": "dft", "known_error": "In our tests on 21 metals, its reflectance near 633 nm missed the measured one by 4 percentage points in the median, but by 19 to 28 in copper, TiN and AuAl₂, and in an earlier test by 38 in VN."}, "notes": ["The spectrum is that of independent particles, without local fields or spin–orbit coupling. The free electrons' damping isn't calculated, but taken as 0.1 eV. The transitions between bands are smeared by 0.1 eV, and their lifetimes, which would smooth peaks and dips, are left out.", "A reflectance is a flat surface's at normal incidence, and the colour is that of its mirror reflection in daylight. They and ε are means over polarisations. The film is free-standing and has that mean ε, and the sunlight is AM1.5G. The sphere is far smaller than the wavelength, and a value for a range is a mean over photon energy.", "The lowest plasmon is taken as the first energy at which ε₁ rises through zero with an ε₂ under 2, or under 5 if that zero is sharp. The strongest peak of energy loss can lie far higher. Over 8 eV ε₁ often grazes zero, so the plasmon can be many eV wide, and another zero could have counted. Its energy hasn't been tested against measurement.", "The remaining notes are on the crystal's structure and ground state.", "r²SCAN puts the magnetic metals Cr, Fe and Co too low in energy beside many of their compounds, so one that has been made can seem unstable, most of all where that element is among its competing phases."], "structure": {"cell": {"a": 4.463, "c": 7.398}, "sites": [["Y", "1a", 0, 0, 0], ["Co", "1b", 0, 0, 0.5], ["In", "4i", 0, 0.5, 0.3046], ["Ga", "1c", 0.5, 0.5, 0]], "relaxed_in": "r²SCAN", "starting_structure": "a calculated one from the Open Quantum Materials Database"}, "values": {"unscreened_plasma_energy_of_free_electrons_eV": 4.53, "least_unscreened_plasma_energy_over_polarisations_eV": 3.59, "polarisation_of_plasmon_and_onset": "across c", "lowest_plasmon_eV": 12.83, "interband_onset_eV": null, "reflectance_percent": {"450 nm": 63, "550 nm": 65, "633 nm": 61, "650 nm": 60}, "permittivity_at_633_nm": {"ε1": 3.7, "ε2": 36}, "interband_ε2": {"0.5 eV": 41, "0.75 eV": 37, "1 eV": 31, "1.25 eV": 32, "1.5 eV": 27, "2 eV": 37, "3 eV": 15, "5 eV": 7.7}, "colour_CIELAB": {"L*": 84, "a*": -3, "b*": 1, "C*": 3}, "sunlight_absorbed_by_an_opaque_piece_percent": 38, "daylight_through_a_10_nm_film_percent": 13, "width_of_hyperbolic_range_eV": 0.0, "absorption_of_a_small_sphere_in_water_um2_per_um3": {"400 to 700 nm": 11, "700 to 1350 nm": 4.6}, "mean_interband_ε2_from_800_to_2500_nm": 33}, "ground_state": {"method": "r²SCAN", "program": "dft", "energy_above_hull_meV_per_atom": 55, "magnetic_order": "none"}, "notes_on_the_results": {"notes": ["The free electrons' plasma energy is 4.53 eV (4.9 across c and 3.6 along c). The plasmon is given for light polarised across c, where the crystal conducts best. That polarisation's ε₁ first rises through zero at 1.38 eV, but with an ε₂ of 23 that is too damped to count as a plasmon. The lowest zero that is sharp, or has little loss, is the plasmon at 12.83 eV.", "Up to 8 eV, the mean ε₂ of the transitions between bands has a local peak of 37 at 2.0 eV. For light polarised across c, the ε₂ of the transitions between bands is already over 1 at 0.3 eV, the lowest energy that is looked at, so no onset is given. A clear window, in which it stays under 1 just above the plasmon, is looked for only where the plasmon lies under 5 eV.", "At 633 nm, depending on the polarisation, it reflects 59% across c and 65% along c, a contrast of 6 points.", "The absorption of a small sphere of it in water has no strong, clear peak between 0.5 and 5 eV, but rises to 70 μm² per μm³ by 5 eV. The sphere's plasmon needs ε₁ near −3.5 and a small ε₂.", "From 0.55 eV to 1.38 eV, ε₁ is negative for one polarisation and positive for another, and that is the widest of several such stretches. But to count as hyperbolic it has to be larger in size than ε₂ in both, and no such range is 0.05 eV wide. Within that stretch it comes nearest at 0.77 eV, where ε is −21 + 38i across c and 15 + 49i along c."]}, "run_times": {"this_property": ["r²SCAN single point with independent-particle optics (7 atoms, 384 k-points, 192-point k-mesh for the optics, 101 bands, k·p interpolation between the k-points): 57 s on 4 vCPUs (AMD EPYC)."]}}